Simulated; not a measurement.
{"formula": "Fe7(HPO4)4(PO4)2", "space_group": "P-1", "property": "magnetic ordering temperature, exchange couplings and magnons", "method": {"name": "r²SCAN+U (U = 2.5 eV on Fe) fit to collinear orders' energies, with a classical Monte Carlo", "program": "The DFT code and UppASD 6.0.2", "known_error": "On oxides and fluorides with a U it was mostly too low, and came within a quarter of the measured ordering temperature for 7 of 9 in our first test but only 1 of 11 in a second, where it gave 0.1 to 2 times the measured one, and it was far too high for a ferromagnetic iodide."}, "notes": ["These values belong to the calculated collinear order, which may well not be the real one, and another order would have others.", "The couplings are from the energies of collinear orders, with the relaxed crystal held. 101 runs were made, in cells of up to 82 atoms. The k-meshes have 12 to 36 points.", "The model leaves out anisotropy, which can hold a collinear order against a small gain.", "The Curie–Weiss temperature is much rougher than an ordering temperature, and can have the wrong sign where couplings compete.", "A coupling's neighbours are the number of such pairs that an atom of its first site has, on average.", "With the same couplings, quantum spins S would have mean-field and Curie–Weiss temperatures (S + 1)/S times as large as these classical ones.", "With a U the couplings and magnons may still be too strong. Classical spins order too low, which can hide that in the temperature.", "An element's sites are numbered as they come in the structure.", "The remaining notes are on the crystal's structure and ground state.", "In our tests on oxides, the gap in r²SCAN with a U missed measured ones by 0.5 eV on average, and was about as often too wide as too narrow.", "r²SCAN+U can choose the wrong magnetic order, or give one to a crystal that really has none."], "caution": "Some of these results are doubtful; see the notes after them.", "structure": {"cell": {"a": 6.606, "b": 8.024, "c": 9.445, "alpha": 103.32, "beta": 109.65, "gamma": 101.39}, "sites": [["Fe", "1a", 0, 0, 0], ["Fe", "2i", 0.0554, 0.7097, 0.5145], ["Fe", "2i", 0.2662, 0.8079, 0.2758], ["Fe", "2i", 0.3909, 0.4569, 0.1182], ["H", "2i", 0.1833, 0.8773, 0.8095], ["H", "2i", 0.3375, 0.258, 0.5806], ["P", "2i", 0.0855, 0.5812, 0.8306], ["P", "2i", 0.2263, 0.1426, 0.7779], ["P", "2i", 0.4073, 0.2215, 0.3692], ["O", "2i", 0.0157, 0.1651, 0.6613], ["O", "2i", 0.0569, 0.545, 0.6559], ["O", "2i", 0.1022, 0.7796, 0.9025], ["O", "2i", 0.1218, 0.5427, 0.1651], ["O", "2i", 0.2155, 0.9369, 0.7298], ["O", "2i", 0.2321, 0.1862, 0.9456], ["O", "2i", 0.2727, 0.0424, 0.2322], ["O", "2i", 0.2571, 0.255, 0.4693], ["O", "2i", 0.3016, 0.5416, 0.921], ["O", "2i", 0.3818, 0.7966, 0.5097], ["O", "2i", 0.4345, 0.2429, 0.7582], ["O", "2i", 0.4529, 0.3735, 0.3068]], "relaxed_in": "r²SCAN+U (U = 2.5 eV on Fe)", "starting_structure": "a measured one from the Crystallography Open Database"}, "values": {"curie_temperature_K": null, "mean_field_temperature_K": null, "curie_weiss_temperature_K": -2.8, "model_keeps_the_order": false, "magnon_bandwidth_meV": null, "mean_spins_with_what_they_induce_μB": {"Fe1": 4.0, "Fe2": 4.0, "Fe3": 4.0, "Fe4": 4.0}, "chief_couplings": [{"pair": "Fe4–Fe4", "distance_Å": 3.17, "neighbours": 1, "spins": "parallel", "J_meV": 0.24}, {"pair": "Fe4–Fe4", "distance_Å": 5.15, "neighbours": 1, "spins": "parallel", "J_meV": -0.08}, {"pair": "Fe4–Fe4", "distance_Å": 6.61, "neighbours": 2, "spins": "parallel", "J_meV": -0.09}, {"pair": "Fe4–Fe4", "distance_Å": 6.7, "neighbours": 1, "spins": "parallel", "J_meV": -0.01}, {"pair": "Fe4–Fe4", "distance_Å": 7.43, "neighbours": 1, "spins": "parallel", "J_meV": 0.02}, {"pair": "Fe2–Fe3", "distance_Å": 3.18, "neighbours": 1, "spins": "parallel", "J_meV": 3.21}, {"pair": "Fe2–Fe3", "distance_Å": 4.76, "neighbours": 1, "spins": "parallel", "J_meV": -0.2}, {"pair": "Fe2–Fe3", "distance_Å": 5.1, "neighbours": 1, "spins": "parallel", "J_meV": 0.08}, {"pair": "Fe2–Fe3", "distance_Å": 5.24, "neighbours": 1, "spins": "parallel", "J_meV": 0.05}, {"pair": "Fe2–Fe3", "distance_Å": 5.37, "neighbours": 1, "spins": "parallel", "J_meV": -0.02}, {"pair": "Fe2–Fe3", "distance_Å": 7.0, "neighbours": 1, "spins": "parallel", "J_meV": -0.04}, {"pair": "Fe2–Fe2", "distance_Å": 3.23, "neighbours": 1, "spins": "parallel", "J_meV": 2.39}, {"pair": "Fe2–Fe2", "distance_Å": 4.91, "neighbours": 1, "spins": "parallel", "J_meV": -0.09}, {"pair": "Fe2–Fe2", "distance_Å": 6.61, "neighbours": 2, "spins": "parallel", "J_meV": -0.56}, {"pair": "Fe3–Fe4", "distance_Å": 3.26, "neighbours": 1, "spins": "opposed", "J_meV": 1.99}, {"pair": "Fe3–Fe4", "distance_Å": 4.37, "neighbours": 1, "spins": "opposed", "J_meV": -0.1}, {"pair": "Fe3–Fe4", "distance_Å": 5.24, "neighbours": 1, "spins": "opposed", "J_meV": 0.02}, {"pair": "Fe3–Fe4", "distance_Å": 5.42, "neighbours": 1, "spins": "opposed", "J_meV": -0.43}, {"pair": "Fe3–Fe4", "distance_Å": 5.72, "neighbours": 1, "spins": "opposed", "J_meV": -0.31}, {"pair": "Fe3–Fe4", "distance_Å": 6.42, "neighbours": 1, "spins": "opposed", "J_meV": -0.52}, {"pair": "Fe1–Fe3", "distance_Å": 3.48, "neighbours": 2, "spins": "opposed", "J_meV": -1.65}, {"pair": "Fe1–Fe3", "distance_Å": 6.04, "neighbours": 2, "spins": "opposed", "J_meV": -0.11}, {"pair": "Fe1–Fe3", "distance_Å": 6.33, "neighbours": 2, "spins": "opposed", "J_meV": -0.1}, {"pair": "Fe1–Fe3", "distance_Å": 6.52, "neighbours": 2, "spins": "opposed", "J_meV": -0.28}, {"pair": "Fe1–Fe4", "distance_Å": 3.71, "neighbours": 2, "spins": "parallel", "J_meV": -0.09}, {"pair": "Fe1–Fe4", "distance_Å": 5.63, "neighbours": 2, "spins": "parallel", "J_meV": -0.25}, {"pair": "Fe1–Fe4", "distance_Å": 5.9, "neighbours": 2, "spins": "parallel", "J_meV": 0.02}, {"pair": "Fe1–Fe4", "distance_Å": 6.15, "neighbours": 2, "spins": "parallel", "J_meV": -0.03}, {"pair": "Fe3–Fe3", "distance_Å": 4.29, "neighbours": 1, "spins": "parallel", "J_meV": -0.39}, {"pair": "Fe3–Fe3", "distance_Å": 5.73, "neighbours": 1, "spins": "parallel", "J_meV": 0.03}, {"pair": "Fe3–Fe3", "distance_Å": 6.61, "neighbours": 2, "spins": "parallel", "J_meV": -0.14}, {"pair": "Fe3–Fe3", "distance_Å": 6.96, "neighbours": 1, "spins": "parallel", "J_meV": 0.02}, {"pair": "Fe2–Fe4", "distance_Å": 4.4, "neighbours": 1, "spins": "opposed", "J_meV": 0.02}, {"pair": "Fe2–Fe4", "distance_Å": 4.77, "neighbours": 1, "spins": "opposed", "J_meV": 0.02}, {"pair": "Fe2–Fe4", "distance_Å": 5.19, "neighbours": 1, "spins": "opposed", "J_meV": 0.04}, {"pair": "Fe2–Fe4", "distance_Å": 5.39, "neighbours": 1, "spins": "opposed", "J_meV": -0.6}, {"pair": "Fe2–Fe4", "distance_Å": 5.47, "neighbours": 1, "spins": "opposed", "J_meV": -0.63}, {"pair": "Fe2–Fe4", "distance_Å": 6.34, "neighbours": 1, "spins": "opposed", "J_meV": -0.36}, {"pair": "Fe2–Fe4", "distance_Å": 6.42, "neighbours": 1, "spins": "opposed", "J_meV": -0.06}, {"pair": "Fe2–Fe4", "distance_Å": 6.62, "neighbours": 1, "spins": "opposed", "J_meV": -0.4}, {"pair": "Fe1–Fe2", "distance_Å": 4.81, "neighbours": 2, "spins": "opposed", "J_meV": -0.04}, {"pair": "Fe1–Fe2", "distance_Å": 5.79, "neighbours": 2, "spins": "opposed", "J_meV": -0.02}, {"pair": "Fe1–Fe2", "distance_Å": 5.96, "neighbours": 2, "spins": "opposed", "J_meV": -0.15}, {"pair": "Fe1–Fe2", "distance_Å": 6.43, "neighbours": 2, "spins": "opposed", "J_meV": -0.56}, {"pair": "Fe1–Fe1", "distance_Å": 6.61, "neighbours": 2, "spins": "parallel", "J_meV": -0.01}]}, "ground_state": {"method": "r²SCAN+U", "program": "dft", "energy_above_hull_meV_per_atom": 3, "magnetic_order": "ferrimagnetic", "kind_of_order_is_decided_in_this_method": false}, "notes_on_the_results": {"notes": ["They are fitted to E = −Σ J e·e over pairs of unit vectors, so a positive J favours parallel spins. There are 53 couplings, out to 7.4 Å, which take in those of longer bonds. Of the couplings, 8 are too small to tell from none, and taken as none. The fit has no separate term for one bond within that reach, at 7.37 Å, so its coupling is either missing or taken in by others. The fit misses the energies by 0.00 meV per spin, where those energies span 5.3 meV per spin. One of the orders lies 0.69 meV per spin below the calculated order.", "All of one atom's couplings add up to: Fe1 +5.07, Fe2 +7.01, Fe3 +3.94, Fe4 +0.98 meV. In such a sum each counts as positive where it favours this order. In the model, parallel spins lie 2.4 meV per spin above this order, with the structure held.", "Cooled in UppASD, the model ends in a spiral or canted state, 0.90 meV per spin below this order. That gain is 30.3% of the cooled state's energy. In that state the Fe3–Fe4 pairs at 3.26 Å that are opposed in this order have a mean cosine of +0.97, and the Fe2–Fe4 pairs at 5.47 Å that are opposed in this order have a mean cosine of +0.98.", "In a classical Monte Carlo (UppASD) the cooled state orders at 11 K, against 26 K in mean field. Since that state isn't the collinear order that was calculated, neither of its temperatures is given as a value. In a ferrimagnet the Curie–Weiss temperature describes only the susceptibility far above the transition, and says little about the transition itself.", "The remaining notes are on the crystal's structure and ground state.", "The magnetic order is undecided, since the lowest states are too close to rank with confidence."]}, "run_times": {"this_property": ["r²SCAN+U single point, 101 runs (spin-polarised): from 20 s (41 atoms, 36 k-points) to 2.0 min (82 atoms, 12 k-points) on 16 vCPUs (AMD EPYC), summing to 92 min.", "UppASD, classical Heisenberg Monte Carlo temperature scan with the model's ground state (7 spins and 80 couplings per cell, supercells of some thousands of spins): 66 s on 16 vCPUs (AMD EPYC).", "Together these used 25 vCPU-hours."]}}